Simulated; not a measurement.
{"formula": "C10H8N2O4", "space_group": "C2/c", "property": "electric field gradients and quadrupole couplings", "method": {"name": "r²SCAN+rVV10", "program": "dft", "known_error": "In our tests on 74 crystals, 83 quadrupole couplings of various elements lay typically 10% from the measured ones, and within 25% four times in five, though small ones can be far off."}, "notes": ["The gradients are for atoms at rest. Vzz is the tensor's principal value of largest size. A coupling is the size of eQVzz/h, for the isotope's tabulated quadrupole moment Q (Stone, IAEA, INDC(NDS)-0833, 2021). A site's number counts its element's sites in the structure's order.", "Our tests had no ²H, and no ¹⁴N in a molecule. Where water or a CH₃, NH₃ or NH₄ group turns, a measured coupling is an average, and can be far smaller.", "The remaining notes are on the crystal's structure and ground state.", "In a crystal of molecules, the gap in r²SCAN+rVV10 was typically 35 to 45% narrower than by G₀W₀ in our tests."], "caution": "Some of these results are doubtful; see the notes after them.", "structure": {"cell": {"a": 10.263, "b": 11.483, "c": 7.738, "beta": 107.88}, "sites": [["C", "4e", 0, 0.0754, 0.25], ["C", "4e", 0, 0.837, 0.25], ["C", "8f", 0.0775, 0.3917, 0.2904], ["C", "8f", 0.1018, 0.0155, 0.381], ["C", "8f", 0.1022, 0.1049, 0.8817], ["C", "8f", 0.1189, 0.2667, 0.2832], ["H", "8f", 0.1075, 0.4163, 0.4338], ["H", "8f", 0.1314, 0.4478, 0.2216], ["H", "8f", 0.1773, 0.0636, 0.4844], ["H", "8f", 0.1802, 0.153, 0.9827], ["O", "8f", 0.0576, 0.3398, 0.893], ["O", "8f", 0.2321, 0.2277, 0.3036], ["N", "4e", 0, 0.1982, 0.25], ["N", "4e", 0, 0.7106, 0.25]], "relaxed_in": "r²SCAN+rVV10", "starting_structure": "a measured one from the Crystallography Open Database"}, "values": {"sites": {"C1": {"Vzz_1e21_V_per_m2": -3.09, "asymmetry": 0.03}, "C2": {"Vzz_1e21_V_per_m2": -2.99, "asymmetry": 0.72}, "C3": {"Vzz_1e21_V_per_m2": 0.92, "asymmetry": 0.8}, "C4": {"Vzz_1e21_V_per_m2": 2.74, "asymmetry": 0.2}, "C5": {"Vzz_1e21_V_per_m2": 3.25, "asymmetry": 0.26}, "C6": {"Vzz_1e21_V_per_m2": 3.8, "asymmetry": 0.87}, "H1": {"Vzz_1e21_V_per_m2": 2.72, "asymmetry": 0.03, "isotope": "2H", "quadrupole_coupling_size_MHz": 0.188, "highest_NQR_line_MHz": 0.143}, "H2": {"Vzz_1e21_V_per_m2": 2.8, "asymmetry": 0.03, "isotope": "2H", "quadrupole_coupling_size_MHz": 0.193, "highest_NQR_line_MHz": 0.146}, "H3": {"Vzz_1e21_V_per_m2": 2.91, "asymmetry": 0.07, "isotope": "2H", "quadrupole_coupling_size_MHz": 0.201, "highest_NQR_line_MHz": 0.154}, "H4": {"Vzz_1e21_V_per_m2": 2.81, "asymmetry": 0.05, "isotope": "2H", "quadrupole_coupling_size_MHz": 0.194, "highest_NQR_line_MHz": 0.148}, "O1": {"Vzz_1e21_V_per_m2": -22.0, "asymmetry": 0.68, "isotope": "17O", "quadrupole_coupling_size_MHz": 13.6, "highest_NQR_line_MHz": 3.81}, "O2": {"Vzz_1e21_V_per_m2": -15.1, "asymmetry": 0.04, "isotope": "17O", "quadrupole_coupling_size_MHz": 9.37, "highest_NQR_line_MHz": 2.81}, "N1": {"Vzz_1e21_V_per_m2": -6.13, "asymmetry": 0.3, "Vzz_axis": "at 88° to its shortest bond (to C)", "isotope": "14N", "quadrupole_coupling_size_MHz": 3.03, "highest_NQR_line_MHz": 2.5}, "N2": {"Vzz_1e21_V_per_m2": -2.61, "asymmetry": 0.09, "Vzz_axis": "along b", "isotope": "14N", "quadrupole_coupling_size_MHz": 1.29, "highest_NQR_line_MHz": 0.998}}}, "ground_state": {"method": "r²SCAN+rVV10", "program": "dft", "energy_above_hull_meV_per_atom": 334, "magnetic_order": "none"}, "notes_on_the_results": {"notes": ["By Löwdin's projections, N1's p orbital along the axis of Vzz holds 1.53 electrons, and the two across it 1.20 each on average; N2's p orbital along the axis of Vzz holds 1.13 electrons, and the two across it 1.05 each on average. These counts move charge from anions to cations, so they compare only between sites with like neighbours, and to about 0.03 electron. In our tests such counts followed large changes of a gradient, but not always those of about 10%.", "Where the asymmetry is near 1, Vzz's sign and axis say little."]}, "run_times": {"this_property": ["r²SCAN+rVV10 single point with electric field gradients (48 atoms, 96 k-points): 18 s on 16 vCPUs (Intel Xeon).", "r²SCAN+rVV10 single point (48 atoms, 96 k-points): 18 s on 16 vCPUs (AMD EPYC).", "Together these used 9.6 vCPU-minutes."]}}